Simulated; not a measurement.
{"material": "a (001) superlattice of anatase TiO₂ and SnO₂, with 1 and 1 planes of cations in turn, stress-free", "wanted": "its permittivity, soft modes and gap, as a capacitor's dielectric", "series": ["a (001) superlattice of anatase TiO₂ and another oxide, with 1 and 1 planes of cations in turn, stress-free: that oxide changes", "a (hkl) superlattice of anatase TiO₂ and SnO₂, with 1 and 1 planes of cations in turn, stress-free: the layers' plane changes", "a (001) superlattice of anatase TiO₂ and SnO₂, stress-free: the number of planes of each changes"], "method": "Plane-wave PAW DFT in VASP 6.6.1 (a patched build, r10), at 0 K and without spin, in a neutral periodic cell, Ti₂Sn₂O₈. It has a cutoff of 600 eV, mostly the GW potentials, a correction for Pulay stress, and 16 k-points, moved a quarter of a step off Γ. The learned potential PET-MAD searched for distortions from 34 shaken starts, and PBEsol relaxed its lowest minimum. Each functional relaxed the atoms and the lattice itself, and went on downhill wherever a vibration at Γ was unstable, alone or with a strain, whose stiffness was taken from the learned potential. So only distortions with this cell's period were tried. Force constants are by central differences: along all 33 directions in PBEsol, and along the soft and polar ones (10 in r²SCAN+rVV10 and 10 in the LDA) in the others, with PBEsol's between the rest. Optical permittivities and Born charges are by perturbation theory, which VASP doesn't have for meta-GGAs. So each permittivity that is labelled r²SCAN+rVV10 has that functional's structure and forces, but PBEsol's optical part and Born charges on that structure. For fields of 1 MV/cm, the atoms are relaxed at fixed strain under the field's forces on their zero-field Born charges, with the symmetry that the field leaves. Gaps are on a finer mesh through Γ. A hybrid's is for the r²SCAN+rVV10 structure, as PBEsol's gap there plus the hybrid's change from it on a coarse mesh. The dielectric-dependent hybrid is PBE0 with its share of exact exchange set to 1 over PBEsol's mean optical permittivity there. G₀W₀'s gap is likewise PBEsol's plus its change, from PBEsol's orbitals in the primitive cell, with full-frequency screening and the basis extrapolated from cutoffs of 250 and 400 eV.", "definitions": "Permittivities are relative and at fixed strain, for one domain with classical ions at 0 K, and have no part from moving walls, hopping defects or carriers. a, b and c are the conventional axes of the ideal anatase structure, as this cell deforms them. Where it shears them, values along a, b and c are along the three perpendicular directions that lie nearest to them. A mean is a third of the trace. A numerical range is for every force constant being 0.1 eV/Å² stiffer or softer, and a permittivity is given as over a value where a direction that carries a dipole is too flat to resolve. The permittivity between two fields is the change in electric displacement over the change in field, each applied to the relaxed cell. An axis's soft mode is the lowest transverse vibration that gives at least a tenth of the ions' permittivity along it, or else the one that gives most. Where several give about a tenth, a slight change in the forces can change which that is. A negative frequency is an imaginary one. A polar distortion is one that allows a polarisation which the ions on their ideal sites wouldn't, and may be only a dopant's off-centring. Shifts are from the nearest ideal sites, less the anions' mean shift. Their polarisation has no part from the electrons, and includes that of the atoms that move around a dopant or vacancy, which isn't ferroelectricity. Space groups hold within 0.012 Å, and coordinations are Hoppe's effective ones. A cell's framework is the bonds of the cations on Ti's sites, up to 1.3 times each one's mean length. The cell counts as its phase while it keeps most of the ideal framework's bonds, gains few others, and keeps roughly its shape, so it may be tilted, distorted, or rebuilt around a dopant.", "known_errors": ["Against measurements, where the first method is judged by marks that were set beforehand. In these checks alone, a cell with any polar distortion counts as having a 1/ε of 0, since none of the measured crystals is ferroelectric.", "1/ε of rutile, anatase, SnO₂ and GeO₂ at room temperature, in r²SCAN+rVV10, PBEsol and the LDA: 7 values are off by a mean 27%, 31% and 21%, or with signs −23%, −31% and −19% (mark 20%). That misses.", "1/ε of rutile, titanates and BaZrO₃ under 50 K, in r²SCAN+rVV10, PBEsol and the LDA: 6 values are off by a mean 32%, 49% and 31%, or with signs −27%, −49% and −2.7% (mark 20%). That misses.", "1/ε between undoped oxides or their axes, in r²SCAN+rVV10, PBEsol and the LDA: 20 changes are off by 23%, 24% and 26% of their mean size (mark 50%); the sign is right in 20, 20 and 20 of 20 (mark 80%). That passes. Scored again afterwards, with each polar cell's own permittivity: 20 changes are off by 24%, 26% and 26% of their mean size; the sign is right in 20, 19 and 20 of 20.", "SrTiO₃'s permittivity between ±1 MV/cm at room temperature, from a fit that is probably extrapolated, and which of two directions in rutile a field lowers more, in r²SCAN+rVV10, PBEsol and the LDA: 1 value is off by 39%, 54% and 17%, or with signs 39%, 54% and 17% (mark 30%); the sign is right in 1, 1 and 1 of 1 (mark 100%). That misses.", "Undoped oxides' soft modes at room temperature, in r²SCAN+rVV10, PBEsol and the LDA: 11 values are off by a mean 17%, 27% and 15%, or with signs −14%, −27% and −9% (mark 15%). That misses.", "Undoped oxides' lattice constants at room temperature, in r²SCAN+rVV10, PBEsol and the LDA: 12 values are off by a mean 0.2%, 0.3% and 1.2%, or with signs −0.2%, −0.3% and −1.2% (mark 0.5%). That passes.", "Undoped oxides' optical permittivity, which for the first method is PBEsol's on its structure, in r²SCAN+rVV10, PBEsol and the LDA: 7 values are off by a mean 15%, 16% and 15%, or with signs 15%, 16% and 15% (mark 10%). That misses.", "Undoped oxides' gaps, mostly optical ones, in HSE06, the dielectric-dependent hybrid, r²SCAN+rVV10, PBEsol and the LDA: 18 values are off by a mean 8%, 6%, 29%, 42% and 40%, or with signs −2.6%, 3.0%, −29%, −42% and −40% (mark 10%); 11 changes are off by 38%, 20%, 38%, 48% and 43% of their mean size (mark 50%); the sign is right in 10, 11, 10, 9 and 10 of 11 (mark 80%). That passes.", "No superlattice has a check against measurements.", "A ferroelectric cell's permittivity is that of one frozen domain. So a dopant or strain that makes it more polar can lower it here, and yet raise it at room temperature, by bringing the Curie point nearer. No such permittivity has a check against measurements.", "A finer k-mesh moved a soft mode's force constant by up to 0.1 eV/Å² in rutile, anatase and SrTiO₃, which is about 3% of a permittivity of 100, and 30% of one of 1,000. Equivalent axes can differ by as much. Four cases were repeated whole on finer meshes, which moved their gaps by under 1%.", "In the first 63 repeats in Quantum ESPRESSO, with other potentials, PBEsol's 1/ε differed by a median 3%. Soft crystals differed more: KTaO₃'s permittivity was about 330 here and 2,500 there, and BaO's 109 and 75.", "The learned potential slightly favours polar forms. Of the first 135 cells that were searched again from another seed, two ended lower, by 1 and 4 meV per formula unit. "], "static_permittivity_normal_to_the_layers": {"r²SCAN+rVV10": 13.6, "PBEsol": 13.7, "LDA": 13.3}, "static_permittivity_along_a_b_c": {"r²SCAN+rVV10": [65.3, 65.3, 13.6], "PBEsol": [70.7, 70.7, 13.7], "LDA": [46.3, 46.3, 13.3]}, "mean_static_permittivity": {"r²SCAN+rVV10": 48.0, "PBEsol": 51.7, "LDA": 35.3}, "optical_permittivity_along_a_b_c": {"PBEsol on the r²SCAN+rVV10 structure": [5.46, 5.46, 5.1], "PBEsol": [5.47, 5.47, 5.12], "LDA": [5.44, 5.44, 5.06]}, "normal to the layers": {"static_permittivity's_numerical_range": {"r²SCAN+rVV10": [13.5, 13.6], "PBEsol": [13.7, 13.8], "LDA": [13.2, 13.3]}, "permittivity_between_fields_of_±1_MV_per_cm": {"r²SCAN+rVV10": 13.6, "PBEsol": 13.7, "LDA": 13.3}, "polarisation_gained_in_each_field_uC_per_cm2": {"r²SCAN+rVV10": [1.11, 1.11], "PBEsol": [1.13, 1.13], "LDA": [1.09, 1.09]}, "energy_stored_in_each_field_J_per_cm3": {"r²SCAN+rVV10": [0.56, 0.56], "PBEsol": [0.56, 0.56], "LDA": [0.55, 0.55]}}, "soft_mode_along_a_b_c_per_cm": {"r²SCAN+rVV10": [107, 107, 332], "PBEsol": [100, 100, 318], "LDA": [123, 123, 326]}, "its_share_of_the_ions'_permittivity": {"r²SCAN+rVV10": [0.72, 0.72, 0.24], "PBEsol": [0.72, 0.72, 0.25], "LDA": [0.56, 0.56, 0.26]}, "the_cell's_lowest_and_highest_optical_vibration_per_cm": {"PBEsol": [73, 786]}, "gap_eV": {"r²SCAN+rVV10": 2.77, "PBEsol": 2.41, "LDA": 2.42, "HSE06": 3.99, "dielectric-dependent hybrid": 4.13, "G₀W₀": 4.39}, "dielectric-dependent_hybrid's_share_of_exact_exchange": 0.187, "space_group": {"r²SCAN+rVV10": "I-4m2", "PBEsol": "I-4m2", "LDA": "I-4m2"}, "a_b_c_A": {"r²SCAN+rVV10": [3.848, 3.848, 10.164], "PBEsol": [3.844, 3.844, 10.274], "LDA": [3.811, 3.811, 10.208]}, "angles_deg": {"r²SCAN+rVV10": [90.0, 90.0, 90.0], "PBEsol": [90.0, 90.0, 90.0], "LDA": [90.0, 90.0, 90.0]}, "volume_per_formula_unit_A3": {"r²SCAN+rVV10": 37.63, "PBEsol": 37.95, "LDA": 37.06}, "mean_polar_shift_of_Ti_along_a_b_c_A": {"r²SCAN+rVV10": [0.0, 0.0, 0.0], "PBEsol": [0.0, 0.0, 0.0], "LDA": [0.0, 0.0, 0.0]}, "what_explains_them_in_r²SCAN+rVV10": {"by_element": {"Sn": {"mean_bond_A": 2.031, "shortest_bond_A": 2.002, "coordination": 5.9, "largest_shift_A": 0.0, "mean_PBEsol_born_charge_along_a_b_c_e": [4.0, 4.0, 4.58]}, "Ti": {"mean_bond_A": 1.976, "shortest_bond_A": 1.97, "coordination": 6.0, "largest_shift_A": 0.0, "mean_PBEsol_born_charge_along_a_b_c_e": [6.47, 6.47, 5.13]}, "O": {"largest_shift_A": 0.13, "mean_PBEsol_born_charge_along_a_b_c_e": [-2.62, -2.62, -2.43]}}, "framework's_bonds": {"ideal": 24, "lost": 0, "new": 0}, "valence_edge": {"over_the_mean_potential_at_the_oxygen_cores_eV": 122.35, "elements'_shares": {"O": 0.98}}, "conduction_edge": {"over_the_mean_potential_at_the_oxygen_cores_eV": 125.12, "elements'_shares": {"Ti": 0.98}}}, "changes": {"from": "anatase TiO₂, stress-free", "1000 over the mean static permittivity": {"r²SCAN+rVV10": -0.2, "PBEsol": 0.0, "LDA": 6.0, "methods_agree_on_the_sign": "too close to tell"}, "the gap, in eV": {"r²SCAN+rVV10": 0.22, "PBEsol": 0.27, "LDA": 0.31, "HSE06": 0.3, "dielectric-dependent hybrid": 0.63, "G₀W₀": 0.48, "methods_agree_on_the_sign": "yes"}}, "r²SCAN+rVV10_structure": {"cell_A": [[3.848, 3.848, 0.001], [3.848, -3.848, 0.0], [-1.923, -1.924, -5.082]], "fractional_positions": {"Sn": "0.0000 0.7500 0.5000; 0.5000 0.2500 0.5000", "Ti": "0.0000 0.0000 0.0000; 0.5000 0.5000 0.0000", "O": "0.3044 0.5000 0.6087; 0.2082 0.7500 0.9163; 0.8044 0.0000 0.6087; 0.2918 0.2500 0.0837; 0.7082 0.2500 0.9163; 0.1956 0.0000 0.3913; 0.7918 0.7500 0.0837; 0.6956 0.5000 0.3913"}}, "run_times": ["a search with the learned potential PET-MAD, 3 runs (12 to 24 atoms): 51 to 60 s each on 16 vCPUs (AMD EPYC, Intel Xeon).", "PBEsol relaxation in VASP, 6 runs (12 to 24 atoms): 70 to 585 s each on 16 vCPUs (AMD EPYC, Intel Xeon).", "PBEsol forces on displaced atoms in VASP, 3 runs (12 to 24 atoms): 524 to 758 s each on 16 vCPUs (AMD EPYC).", "r²SCAN+rVV10 relaxation in VASP, 4 runs (12 to 24 atoms): 640 to 1,258 s each on 16 vCPUs (AMD EPYC, Intel Xeon).", "PBEsol permittivity and Born charges by perturbation theory in VASP, 4 runs (12 to 24 atoms): 202 to 1,533 s each on 16 vCPUs (AMD EPYC, Intel Xeon).", "r²SCAN+rVV10 forces on displaced atoms in VASP, 5 runs (12 to 24 atoms): 403 to 1,082 s each on 16 vCPUs (AMD EPYC, Intel Xeon).", "r²SCAN+rVV10 relaxation under constant forces in VASP (12 atoms): 259 s on 16 vCPUs (AMD EPYC).", "r²SCAN+rVV10 levels on a fine mesh in VASP (12 atoms): 106 s on 16 vCPUs (Intel Xeon).", "PBEsol relaxation under constant forces in VASP (12 atoms): 48 s on 16 vCPUs (Intel Xeon).", "PBEsol levels on a fine mesh in VASP, 4 runs (12 to 24 atoms): 98 to 258 s each on 16 vCPUs (AMD EPYC, Intel Xeon).", "LDA relaxation in VASP, 3 runs (12 to 24 atoms): 190 to 320 s each on 16 vCPUs (AMD EPYC, Intel Xeon).", "LDA forces on displaced atoms in VASP, 4 runs (12 to 24 atoms): 66 to 532 s each on 16 vCPUs (AMD EPYC).", "LDA permittivity and Born charges by perturbation theory in VASP (12 atoms): 179 s on 16 vCPUs (Intel Xeon).", "LDA relaxation under constant forces in VASP (12 atoms): 67 s on 16 vCPUs (AMD EPYC).", "LDA levels on a fine mesh in VASP (12 atoms): 59 s on 16 vCPUs (Intel Xeon).", "HSE06 single point in VASP, 3 runs (12 to 24 atoms): 437 to 648 s each on 32 vCPUs (AMD EPYC, Intel Xeon).", "dielectric-dependent hybrid single point in VASP (12 atoms): 448 s on 32 vCPUs (AMD EPYC).", "PBEsol levels corrected by G₀W₀ in VASP (6 atoms): 681 s on 32 vCPUs (AMD EPYC)."]}